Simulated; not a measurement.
{"reaction": "[Ag(H₂O)₄]⁺ + S₂O₃²⁻ ⇌ [Ag(S₂O₃)(H₂O)]⁻ + 3 H₂O", "what": "Binding of S₂O₃²⁻, to give Ag(I) with 1 × thiosulfate, at a net charge of −1", "ligand": {"name": "thiosulfate", "as_a_neutral_molecule": "H₂S₂O₃", "SMILES_without_its_movable_protons,_and_with_its_donors_numbered": "[S-:1]S([O-:2])(=[O:3])=[O:4]"}, "about": "An equilibrium in water at 25 °C and infinite dilution, of the sort that decides what wet etches, cleans and polishes dissolve and keep in solution. A complex here has one central atom, and is given in its lowest form found, with whatever number of bound waters that has. Ions and ligands are crossed to fill series, so many of these species would really precipitate, polymerise or react further, or form too slowly to be seen, and none of that is considered.", "series": ["Binding of S₂O₃²⁻, to give M(I) with 1 × thiosulfate, at a net charge of −1", "Binding of L, with a charge of −2, to give Ag(I) with 1 × L, at a net charge of −1", "Binding of S₂O₃²⁻, to give Ag(I) with n × thiosulfate, at a net charge of +1 − 2n"], "method": {"solvent": "There are two models of the water, both inside a continuum. The fuller one gives each solute 12 explicit outer waters, beyond any that are bound to its centre. The other has no outer waters. The continuum has no hydrogen bonds, and hydrates small or highly charged ions too weakly, so without outer waters a reaction that neutralises charge is often too favourable by many powers of ten.", "structures": "The learned potential OrbMol-v2, with a cheap continuum and corrections from DFT, searched the number of bound waters, the donors, the protons' places, the shape and the conformation. The lowest forms were then relaxed in B3LYP-D4 by PySCF, in C-PCM water with SMD's radii, with def2-SVP on H to F, def2-TZVP on heavier atoms (less the main groups' f functions), and diffuse functions on N, chalcogens and halogens. They were ranked by their free energy in ωB97M-V, the main method, less 8 kJ/mol for each bound water, which is our estimate of its gain from outer waters. The lowest was given outer waters, as were any close second and any likely form with one or two more bound waters, which may last only among outer ones. The lowest of those was then taken, by that method and the potential's vibrations, or by DFT's own where those were in doubt. It's used in every method. The model with no outer waters uses the form from which that cluster was begun, which needn't be its own lowest. Except under its clusters, a species is described below as it is with no outer waters.", "outer_waters": "The learned potential searched about 250 arrangements of the outer waters on that form, and B3LYP-D4 relaxed the whole of the likeliest cluster in which the solute keeps its protons and ligands. Its vibrations are from one-sided differences of DFT's forces, less the potential's estimate of their anharmonic error. A solute X has the chemical potential of X(H₂O)₁₂, less that of (H₂O)₁₂ at a twelfth of the liquid's concentration. One minimum so stands for the liquid's many arrangements. Bound waters may come off as it relaxes, which leaves more than 12 outer ones, and those further ones are subtracted at water's own chemical potential. The solute's conformation isn't searched again among the waters, so it may keep an inner hydrogen bond that they would really open. A free ligand, or an ion with only water's ligands, usually has the mean of two or three independent searches. Any CCSD(T) value with outer waters is ωB97M-V's, plus what CCSD(T) changes in the reaction without them, in which each proton is for this counted as H₃O⁺ less H₂O. There is none if a species has another form among the waters.", "free_energies": "All methods share the terms for nuclear motion: a rigid rotor with B3LYP-D4's unscaled harmonic vibrations, from differences of its forces, with Grimme's free-rotor entropy for modes under about 100 cm⁻¹. Small imaginary wavenumbers, which waters' nearly free turns often give, count as real. The terms include the spin's multiplicity and the symmetry number, which for a complex and its clusters is that of its donors on the nearest ideal polyhedron, halved if it's chiral and its ligand isn't. A linear complex has the whole molecule's, if that is larger. Other forms, conformers and orbital degeneracy aren't counted. Solutes are at 1 mol/L, and water is the pure liquid.", "energies": "Final energies are single points by PySCF, in the def2-TZVPD basis with density fitting, in SMD's continuum of water at 25 °C, with SMD18's radii for Br and I and at least 2 Å for each metal. Elements past Kr have def2's scalar-relativistic core potentials, and there is no other relativity, no spin–orbit coupling and no counterpoise correction. The second continuum is C-PCM, with 1.2 times the van der Waals radii (1.32 Å for H, and at least 2.4 Å for metals) and no surface tensions. The values in a vacuum are on the same structures. There most ions with two or more negative charges don't bind their last electrons, which only the basis holds in. CCSD(T) is a composite estimate of its basis limit in a vacuum, with ωB97M-V's solvation energy added: Hartree–Fock in quadruple zeta, MP2's correlation extrapolated from triple and quadruple zeta (both by PySCF), and Psi4's DLPNO-CCSD(T) less its local MP2 in triple zeta, with its normal cut-offs, but for a tight one on pairs and looser ones on triples. The bases are jun-cc-pV(n+d)Z for H, B to F and Al to Cl, cc-pwCVnZ for the d block, and aug-cc-pwCVnZ less its highest diffuse shell for the heavier p block, with core potentials from Cu on. The d block's outer cores and the heavier p block's d shells are correlated, and other cores are frozen. On 14 small reactions of ours, the local approximation was 0.014 eV (0.6% of their mean size) from canonical CCSD(T) on average, and at most 0.04 eV (3%), and bound every complex a little too weakly.", "water": "With outer waters, a water molecule's chemical potential is the step from (H₂O)₁₂ to (H₂O)₁₃, by the means of about 16 searches of each. Without them, it's that of one molecule in the continuum, at 55.34 mol/L.", "properties": "Charges, spins and Wiberg's bond orders are of ωB97M-V's orbitals in SMD, in intrinsic atomic orbitals that are built on the free atoms' Hartree–Fock orbitals. The frontier levels are that calculation's too, where the lowest empty one is often a diffuse state, and the dipole is about the centre of mass.", "tests": "Of 464 species that were searched again with twice the starts, 13 came out over 14 kJ/mol lower with outer waters, which is 2.5 powers of ten in a constant, and 13 as much higher. The largest fall was 25 kJ/mol. Of 925 searches of outer waters on ions that had several, 1 ended over 25 kJ/mol above their middle one, or the lower of two. Such a stray is left out, but wouldn't be noticed in a complex with a ligand, which nearly always has only one. In 189 reactions with no outer waters, ωB97M-V/def2-QZVPPD was 2.9 kJ/mol from the main method on average (4.2% of their free energies' mean size). In 189 reactions with no outer waters, ωB97M-V by Psi4 was 0.9 kJ/mol from the main method on average (1.3% of their free energies' mean size).", "runs": "The runs below include those on rival forms, whose warnings needn't apply to the forms that are used."}, "doubts": ["Some of these results are doubtful; see the notes after them."], "results": [{"model": "with 12 outer waters", "equation": "[Ag(H₂O)₄]⁺ + S₂O₃²⁻ ⇌ [Ag(S₂O₃)(H₂O)]⁻ + 3 H₂O", "known_error": "Against 553 binding constants that were measured, or follow from measured constants, ωB97M-V's values with 12 outer waters were 2.5 powers of ten off on average (50% of their mean size), with a mean error of +1.8. The other methods' average misses were: PBE0-D3(BJ) 3.3, r²SCAN-D4 2.9, CCSD(T) 2.5 (on 131). Between like-charged cases that differ only in the ion or the ligand, the 2741 changes were off by 67% of their measured mean size, and 92% of the 1754 of a power of ten or more had the right sign. Within one oxidation state, the 2708 changes were off by 67% of their measured mean size, and 92% of the 1736 of a power of ten or more had the right sign. The check of ωB97M-V, whose marks were 2 powers of ten, 50% and 85%, was missed. For the 270 with a ligand that we class, like this one, as binding by one donor, the mean error was +0.3, with a standard deviation of 1.9. For the 7 with this case's charges, the mean error was +0.3, with a standard deviation of 2.8. For the 23 with this ion, the mean error was +0.3, with a standard deviation of 2.7. For the 2 with this ligand, the mean error was +0.8.", "scatter": "Independent searches of one solute's outer waters scatter by about 6 kJ/mol, which here is a standard deviation of about 1.4 in the value.", "log₁₀ K of binding": {"ωB97M-V": 5.6, "PBE0-D3(BJ)": 8.7, "r²SCAN-D4": 7.6}, "agreement": "The 3 methods agree in sign, and span 3.1, or 55% of ωB97M-V's value. They share the structures and the model of the water, whose errors aren't in that spread."}, {"model": "with no outer waters", "equation": "[Ag(H₂O)₅]⁺ + S₂O₃²⁻ ⇌ [Ag(S₂O₃)(H₂O)]⁻ + 4 H₂O", "known_error": "Against 553 binding constants that were measured, or follow from measured constants, ωB97M-V's values with no outer waters were 9.3 powers of ten off on average (185% of their mean size), with a mean error of +9.3. The other methods' average misses were: PBE0-D3(BJ) 10.0, r²SCAN-D4 10.1, LC-ωPBE-D3(BJ) 10.4, CCSD(T) 9.1 (on 188). Between like-charged cases that differ only in the ion or the ligand, the 2741 changes were off by 121% of their measured mean size, and 93% of the 1754 of a power of ten or more had the right sign. Within one oxidation state, the 2708 changes were off by 120% of their measured mean size, and 93% of the 1736 of a power of ten or more had the right sign. The check of ωB97M-V, whose marks were 2 powers of ten, 50% and 85%, was missed. For the 270 with a ligand that we class, like this one, as binding by one donor, the mean error was +6.9, with a standard deviation of 5.1. For the 7 with this case's charges, the mean error was +9.1, with a standard deviation of 3.3. For the 23 with this ion, the mean error was +4.9, with a standard deviation of 3.1. For the 2 with this ligand, the mean error was +6.5.", "log₁₀ K of binding": {"ωB97M-V": 15.8, "PBE0-D3(BJ)": 19.2, "r²SCAN-D4": 18.5, "LC-ωPBE-D3(BJ)": 18.5, "CCSD(T)": 20.4}, "agreement": "The 5 methods agree in sign, and span 4.6, or 29% of ωB97M-V's value. They share the structures and the model of the water, whose errors aren't in that spread.", "in_another_continuum": {"ωB97M-V in C-PCM": 13.2}}], "free_energy's_parts_kJ_per_mol": {"ωB97M-V energy in a vacuum": -712.3, "ωB97M-V SMD solvation": 664.7, "B3LYP-D4 nuclear motion, with spin and symmetry": -42.5, "total with no outer waters": -90.1, "ωB97M-V change to the model with outer waters": 58.0, "total with 12 outer waters": -32.1}, "species": [{"species": "[Ag(H₂O)₅]⁺", "spin": "singlet", "coordination_number": 5, "shape": "trigonal bipyramidal", "bonds_to_the_centre": [{"donor": "H₂O", "B3LYP-D4_lengths_Å": [2.478, 2.481, 2.489, 2.504, 2.505], "ωB97M-V_bond_orders": [0.09, 0.09, 0.09, 0.09, 0.09]}], "ωB97M-V_charges_e": {"Ag": 0.76, "H₂O, on average": 0.05}, "most_positive_proton": {"on": "O", "ωB97M-V_charge_e": 0.422, "B3LYP-D4_bond_length_Å": 0.97}, "ωB97M-V_levels_eV": {"highest filled": -9.679, "lowest empty": 0.232}, "ωB97M-V_dipole_D": 1.98, "ωB97M-V_SMD_solvation_energy_kJ_per_mol": -294.4, "CCSD_T1_diagnostic": 0.0101, "B3LYP-D4_zero_point_energy_kJ_per_mol": 302.8, "B3LYP-D4_symmetric_stretch_of_the_bonds_to_the_centre_cm⁻¹": 212, "symmetry_number": 6, "searched": {"relaxations by the learned potential": 264, "constitutions ranked by DFT": 9, "forms that DFT began to relax": 9}, "other_forms": [{"form": "[Ag(H₂O)₄]⁺", "spin": "singlet", "shape": "tetrahedral", "donors": {"H₂O": 4}, "free_energy_above_it_with_no_outer_waters_kJ_per_mol": {"ωB97M-V": -2.3, "PBE0-D3(BJ)": -3.1, "r²SCAN-D4": 1.9, "LC-ωPBE-D3(BJ)": -5.5}}, {"form": "[Ag(H₂O)₃]⁺", "spin": "singlet", "shape": "trigonal planar", "donors": {"H₂O": 3}, "free_energy_above_it_with_no_outer_waters_kJ_per_mol": {"ωB97M-V": -5.5, "PBE0-D3(BJ)": -7.2, "r²SCAN-D4": 1.0, "LC-ωPBE-D3(BJ)": -11.2}}, {"form": "[Ag(H₂O)₂]⁺", "spin": "singlet", "shape": "linear", "donors": {"H₂O": 2}, "free_energy_above_it_with_no_outer_waters_kJ_per_mol": {"ωB97M-V": -3.4, "PBE0-D3(BJ)": -7.4, "r²SCAN-D4": 3.2, "LC-ωPBE-D3(BJ)": -12.3}}], "forms_compared_with_outer_waters": {"about": "Each is from its own search, and as DFT left it. Their free energies are by ωB97M-V and the learned potential's vibrations, and are unsure by about 10 kJ/mol. ", "forms": [{"form": "[Ag(H₂O)₄]⁺", "spin": "singlet", "shape": "tetrahedral", "donors": {"H₂O": 4}, "free_energy_kJ_per_mol": 0}, {"form": "[Ag(H₂O)₃]⁺", "spin": "singlet", "shape": "T-shaped", "donors": {"H₂O": 3}, "free_energy_kJ_per_mol": 24}]}, "its_clusters_with_outer_waters": [{"its_form_in_this_cluster": {"form": "[Ag(H₂O)₄]⁺", "spin": "singlet", "shape": "tetrahedral", "donors": {"H₂O": 4}}, "hydrogen_bonds_given_to_the_outer_waters": 8, "hydrogen_bonds_taken_from_them": 4, "ωB97M-V_charge_on_them_e": 0.33, "B3LYP-D4_bonds_to_the_centre_Å": {"H₂O": [2.318, 2.388, 2.488, 2.581]}, "ωB97M-V_chemical_potential_less_that_with_no_outer_waters_kJ_per_mol": -4.4}, {"hydrogen_bonds_given_to_the_outer_waters": 10, "hydrogen_bonds_taken_from_them": 5, "ωB97M-V_charge_on_them_e": 0.33, "B3LYP-D4_bonds_to_the_centre_Å": {"H₂O": [2.447, 2.479, 2.513, 2.534, 2.548]}, "ωB97M-V_chemical_potential_less_that_with_no_outer_waters_kJ_per_mol": -2.5}]}, {"species": "S₂O₃²⁻", "spin": "singlet", "ωB97M-V_most_negative_donor's_charge_e": -1.11, "ωB97M-V_levels_eV": {"highest filled": -7.742, "lowest empty": 0.965}, "ωB97M-V_dipole_D": 1.03, "ωB97M-V_SMD_solvation_energy_kJ_per_mol": -891.0, "CCSD_T1_diagnostic": 0.0173, "B3LYP-D4_zero_point_energy_kJ_per_mol": 34.1, "symmetry_number": 3, "searched": {"relaxations by the learned potential": 176, "constitutions ranked by DFT": 1, "forms that DFT began to relax": 2}, "its_clusters_with_outer_waters": [{"hydrogen_bonds_given_to_the_outer_waters": 0, "hydrogen_bonds_taken_from_them": 8, "ωB97M-V_charge_on_them_e": -0.5, "ωB97M-V_chemical_potential_less_that_with_no_outer_waters_kJ_per_mol": -19.9}, {"hydrogen_bonds_given_to_the_outer_waters": 0, "hydrogen_bonds_taken_from_them": 8, "ωB97M-V_charge_on_them_e": -0.51, "ωB97M-V_chemical_potential_less_that_with_no_outer_waters_kJ_per_mol": -18.9}, {"hydrogen_bonds_given_to_the_outer_waters": 0, "hydrogen_bonds_taken_from_them": 8, "ωB97M-V_charge_on_them_e": -0.51, "ωB97M-V_chemical_potential_less_that_with_no_outer_waters_kJ_per_mol": -23.4}]}, {"species": "[Ag(S₂O₃)(H₂O)]⁻", "spin": "singlet", "coordination_number": 2, "shape": "linear", "opposite_each_other": ["H₂O and S of S₂O₃"], "bonds_to_the_centre": [{"donor": "S of S₂O₃", "B3LYP-D4_lengths_Å": [2.357], "ωB97M-V_bond_orders": [0.46]}, {"donor": "H₂O", "B3LYP-D4_lengths_Å": [2.211], "ωB97M-V_bond_orders": [0.15]}], "ωB97M-V_charges_e": {"Ag": 0.62, "S₂O₃": -1.71, "H₂O": 0.09}, "most_positive_proton": {"on": "O", "ωB97M-V_charge_e": 0.437, "B3LYP-D4_bond_length_Å": 0.972}, "ωB97M-V_levels_eV": {"highest filled": -8.45, "lowest empty": 0.446}, "ωB97M-V_dipole_D": 23.49, "ωB97M-V_SMD_solvation_energy_kJ_per_mol": -397.5, "CCSD_T1_diagnostic": 0.0172, "B3LYP-D4_zero_point_energy_kJ_per_mol": 101.2, "symmetry_number": 1, "searched": {"relaxations by the learned potential": 660, "constitutions ranked by DFT": 40, "forms that DFT began to relax": 11}, "B3LYP-D4_harmonic_wavenumbers_cm⁻¹": "31 52 77 82 91 221 296 312 368 389 452 502 508 578 602 984 1115 1119 1582 3744 3817", "B3LYP-D4_atoms_Å": "Ag 0.000 0.000 0.000; S 0.651 -1.445 -1.745; S 0.537 -0.127 -3.376; O 1.512 0.956 -3.162; O 0.882 -0.959 -4.542; O -0.840 0.392 -3.454; O -0.609 1.337 1.653; H 0.005 1.304 2.405; H -1.477 1.103 2.023", "its_clusters_with_outer_waters": [{"hydrogen_bonds_given_to_the_outer_waters": 2, "hydrogen_bonds_taken_from_them": 6, "ωB97M-V_charge_on_them_e": -0.16, "B3LYP-D4_bonds_to_the_centre_Å": {"S of S₂O₃": [2.387], "H₂O": [2.192]}, "ωB97M-V_chemical_potential_less_that_with_no_outer_waters_kJ_per_mol": -2.3}], "the_first_cluster's_B3LYP-D4_atoms_Å": "Ag 0.000 0.000 0.000; S 1.381 0.197 -1.937; S 0.029 1.355 -2.990; O 0.418 2.777 -2.860; O 0.073 0.930 -4.403; O -1.315 1.131 -2.405; O -1.703 2.541 1.975; H -2.260 3.019 2.608; H -2.082 2.713 1.071; O -1.492 -0.130 1.600; H -1.623 0.806 1.895; H -2.352 -0.382 1.165; O -2.574 2.794 -0.558; H -2.020 2.170 -1.078; H -3.477 2.415 -0.656; O -3.768 -0.797 0.311; H -4.186 -0.058 -0.194; H -4.471 -1.143 0.881; O -1.046 2.878 -6.233; H -0.637 2.220 -5.639; H -1.845 3.176 -5.748; O 3.122 7.267 -2.977; H 3.569 8.087 -2.718; H 2.548 7.039 -2.202; O -4.827 1.306 -1.144; H -5.772 1.515 -1.106; H -4.591 1.245 -2.106; O 1.027 2.774 1.765; H 1.370 3.327 2.483; H 0.050 2.751 1.903; O -3.265 3.693 -4.676; H -3.886 4.371 -4.983; H -2.780 4.092 -3.909; O 1.515 6.587 -0.866; H 1.574 5.604 -0.772; H 0.584 6.764 -1.139; O -3.757 1.167 -3.649; H -2.870 1.124 -3.223; H -3.753 2.059 -4.066; O 1.776 3.869 -0.664; H 1.461 3.469 0.180; H 1.281 3.419 -1.380; O -1.085 7.063 -1.732; H -1.368 6.158 -2.020; H -1.679 7.287 -1.000; O -2.206 -0.488 -5.457; H -2.896 0.002 -4.966; H -1.378 -0.083 -5.132; O -1.768 4.539 -2.551; H -2.177 4.060 -1.792; H -0.951 4.019 -2.722"}], "notes_on_the_results": {"doubts": ["[Ag(H₂O)₅]⁺: It has an imaginary wavenumber of 127i cm⁻¹, which was counted as real, so it may not be a minimum."]}, "run_times": ["a search by a learned potential (OrbMol-v2, with a cheap continuum), with single points by B3LYP-D4 in C-PCM water in PySCF, 3 runs (3 to 13 atoms): 18 to 96 s each on 8 vCPUs (AMD EPYC, Intel Xeon).", "relaxation of the likeliest forms by B3LYP-D4 in C-PCM water, in PySCF, 3 runs (3 to 13 atoms): 17 to 245 s each on 4 vCPUs (AMD EPYC, Intel Xeon).", "a search by a learned potential (OrbMol-v2, with a cheap continuum), with single points and forces by B3LYP-D4 in C-PCM water in PySCF (16 atoms): 85 s on 8 vCPUs (Intel Xeon).", "relaxation of the likeliest forms by B3LYP-D4 in C-PCM water, in PySCF, 4 runs (12 to 16 atoms): 109 to 693 s each on 8 vCPUs (AMD EPYC).", "vibrations by B3LYP-D4 in C-PCM water, in PySCF, 6 runs (3 to 13 atoms): 5 to 359 s each on 4 vCPUs (AMD EPYC, Intel Xeon).", "def2-TZVPD single points in PySCF, in four functionals in SMD water, and in ωB97M-V also in C-PCM and a vacuum, 9 runs (3 to 16 atoms): 11 to 251 s each on 4 vCPUs (AMD EPYC, Intel Xeon).", "vibrations by B3LYP-D4 in C-PCM water, in PySCF (16 atoms): 132 s on 16 vCPUs (AMD EPYC).", "a search of outer waters by a learned potential (OrbMol-v2, with a cheap continuum), 9 runs (41 to 52 atoms): 370 to 997 s each on 32 vCPUs (AMD EPYC, Intel Xeon).", "relaxation with outer waters by B3LYP-D4 in C-PCM water, in PySCF, 9 runs (41 to 52 atoms): 394 to 1,287 s each on 16 vCPUs (AMD EPYC).", "def2-TZVPD single points in PySCF, in three functionals in SMD water, 9 runs (41 to 52 atoms): 516 to 1,124 s each on 16 vCPUs (AMD EPYC).", "vibrations with outer waters by B3LYP-D4 in C-PCM water, in PySCF, 9 runs (41 to 52 atoms): 1,184 to 2,527 s each on 32 vCPUs (AMD EPYC, Intel Xeon).", "a search by a learned potential (OrbMol-v2, with a cheap continuum), with single points by B3LYP-D4 in C-PCM water in PySCF (12 atoms): 108 s on 16 vCPUs (AMD EPYC).", "a search by a learned potential (OrbMol-v2, with a cheap continuum), with single points and forces by B3LYP-D4 in C-PCM water in PySCF, 2 runs (15 atoms): 136 to 189 s each on 16 vCPUs (AMD EPYC).", "a search for forms with more bound waters by a learned potential (OrbMol-v2, with a cheap continuum), with single points by B3LYP-D4 in C-PCM water in PySCF (15 atoms): 46 s on 8 vCPUs (Intel Xeon)."]}